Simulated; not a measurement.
{"formula": "ScZrAu2Zn2", "space_group": "P-3m1", "property": "plasma frequency and Fermi velocity", "method": {"name": "r²SCAN", "program": "The DFT code and BoltzTraP2 26.3.1", "known_error": "In our tests on 28 metals, its plasma frequencies missed the measured ones by 13% in the median and were mostly too high, most of all in the magnets Fe and FeSn, at 1.7 and 2.6 times the measured."}, "notes": ["BoltzTraP2 interpolated the bands from 231 irreducible k-points. The sums over the Fermi surface are at 300 K, without spin–orbit coupling. The plasma frequency is Drude's, unscreened. All electrons are taken to have one mean free path λ, which isn't calculated. Correlations that make electrons heavier are left out.", "These are the figures of the magnetic order that is given, and can change much with that order."], "caution": "The crystal's structure or ground state is in some doubt; see the notes after the results.", "structure": {"cell": {"a": 4.499, "c": 6.066}, "sites": [["Sc", "1a", 0, 0, 0], ["Zr", "1b", 0, 0, 0.5], ["Au", "2d", "1/3", "2/3", 0.2529], ["Zn", "2d", "1/3", "2/3", 0.7489]], "relaxed_in": "r²SCAN", "starting_structure": "a calculated one from the Alexandria database"}, "values": {"plasma_frequency_eV": 4.67, "rms_fermi_velocity_1e5_m_per_s": 5.23, "resistivity_times_mean_free_path_1e-16_ohm_m2": 12.7, "lowest_plasma_frequency_eV": 4.16, "highest_plasma_frequency_eV": 5.56, "resistivity_times_mean_free_path_along_best_axis_1e-16_ohm_m2": 8.91, "resistivity_times_mean_free_path_along_worst_axis_1e-16_ohm_m2": 16.2, "spin_polarisation_of_current_percent": 8}, "ground_state": {"method": "r²SCAN", "program": "dft", "energy_above_hull_meV_per_atom": 38, "magnetic_order": "ferromagnetic", "kind_of_order_is_decided_in_this_method": false}, "notes_on_the_results": {"notes": ["The plasma frequency is 4.16 eV in the ab plane and 5.56 along c, with a root mean square of 4.67.", "The resistivity times λ is 16.2 × 10⁻¹⁶ Ω m² in the ab plane and 8.91 along c, with a harmonic mean of 12.7.", "The mean plasma frequency is 3.44 eV for the majority spin and 3.16 eV for the minority spin, which add in squares. In these sums the two spins have 0.34 and 0.20 states per eV and atom, with root-mean-square velocities of 4.84 and 5.84 × 10⁵ m/s. With one relaxation time, the current's spin polarisation is 8%, in favour of the majority spin.", "The remaining notes are on the crystal's structure and ground state.", "The magnetic order is undecided, since the lowest states are too close to rank with confidence. DFT often gives a metal weak moments that the real one lacks, so this one's may not be real."]}, "run_times": {"this_property": ["r²SCAN single point with band energies, 3 runs (6 atoms, 972 k-points, spin-polarised): from 14 s (bands at 98 k-points) to 24 s (bands at 320 k-points) on 16 vCPUs (AMD EPYC), summing to 58 s.", "BoltzTraP2, band interpolation and Boltzmann transport, 2 runs (6 atoms, 14 bands): 14 s (98 irreducible k-points) and 15 s (231 irreducible k-points) on 4 vCPUs (AMD EPYC).", "Together these used 17 vCPU-minutes."]}}